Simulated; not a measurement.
{"formula": "Y2Ni4CuSb3", "space_group": "P-4m2", "property": "Mössbauer parameters", "of": {"nucleus": "121Sb"}, "method": {"name": "r²SCAN", "program": "dft", "known_error": "In our tests its isomer shifts missed 16 measured ones by 0.5 mm/s on average, and its quadrupole couplings missed 83 measured ones of various elements, three of them Sb's, by 10% in the median."}, "notes": ["The parameters are for atoms at rest. Velocities are for the γ ray of 37.13 keV. The coupling is eQVzz, for the ground level's tabulated quadrupole moment Q of −543 mb (Stone, IAEA, INDC(NDS)-0833, 2021). A site's number counts its element's sites in the structure's order.", "The isomer shift is against InSb, from the density at the nucleus by a straight line that is fitted to the measured shifts of 16 sites. In our tests that line put InSb itself at +0.47 mm/s, and not at zero. How well it ranks similar crystals hasn't been tested.", "Spin–orbit coupling is left out, which can move the gradients at and beside Sb. In our tests it moved some heavy elements' by next to nothing, and Bi's in Bi₂Se₃ by over half."], "structure": {"cell": {"a": 4.219, "c": 10.036}, "sites": [["Y", "2g", 0, 0.5, 0.2517], ["Ni", "1a", 0, 0, 0], ["Ni", "1b", 0.5, 0.5, 0], ["Ni", "2g", 0, 0.5, 0.6234], ["Cu", "1c", 0.5, 0.5, 0.5], ["Sb", "1d", 0, 0, 0.5], ["Sb", "2g", 0, 0.5, 0.8651]], "relaxed_in": "r²SCAN", "starting_structure": "a guess, made by putting other elements into a known structure and scaling its cell"}, "values": {"sites": {"Sb1": {"isomer_shift_mm_per_s": 2.4, "quadrupole_coupling_mm_per_s": 1.34, "Vzz_1e21_V_per_m2": -3.05, "asymmetry": 0, "Vzz_axis": "along c"}, "Sb2": {"isomer_shift_mm_per_s": 2.66, "quadrupole_coupling_mm_per_s": 0.69, "Vzz_1e21_V_per_m2": -1.58, "asymmetry": 0.79, "Vzz_axis": "at right angles to c"}}, "mean_isomer_shift_mm_per_s": 2.57}, "ground_state": {"method": "r²SCAN", "program": "dft", "energy_above_hull_meV_per_atom": 50, "magnetic_order": "none"}, "notes_on_the_results": {"notes": ["By Löwdin's projections, Sb1's valence shell holds 1.54 s and 3.88 p electrons, of which the p orbital along the axis of Vzz holds 1.28 electrons, and the two across it 1.30 each on average; Sb2's valence shell holds 1.52 s and 3.85 p electrons, of which the p orbital along the axis of Vzz holds 1.31 electrons, and the two across it 1.27 each on average. These counts move charge from anions to cations, so they compare only between sites with like neighbours, and to about 0.03 electron. In our tests an imbalance of under 0.2 electron followed the gradient poorly. In a few test crystals an s electron was worth about −19 mm/s of shift, and a p electron +1."]}, "run_times": {"this_property": ["r²SCAN single point with electric field gradients (10 atoms, 2,250 k-points): 43 s on 16 vCPUs (AMD EPYC).", "r²SCAN single point with electric field gradients (10 atoms, 1,024 k-points): 88 s on 4 vCPUs (Intel Xeon).", "r²SCAN single point (10 atoms, 486 k-points): 75 s on 4 vCPUs (Intel Xeon).", "Together these used 22 vCPU-minutes."]}}